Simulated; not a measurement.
{"formula": "Hf2ZrInC", "space_group": "P4/mmm", "property": "plasma frequency and Fermi velocity", "method": {"name": "r²SCAN", "program": "The DFT code and BoltzTraP2 26.3.1", "known_error": "In our tests on 28 metals, its plasma frequencies missed the measured ones by 13% in the median and were mostly too high, most of all in the magnets Fe and FeSn, at 1.7 and 2.6 times the measured."}, "notes": ["BoltzTraP2 interpolated the bands from 210 irreducible k-points. The sums over the Fermi surface are at 300 K, without spin–orbit coupling. The plasma frequency is Drude's, unscreened. All electrons are taken to have one mean free path λ, which isn't calculated. Correlations that make electrons heavier are left out."], "values": {"plasma_frequency_eV": 3.39, "rms_fermi_velocity_1e5_m_per_s": 4.22, "resistivity_times_mean_free_path_1e-16_ohm_m2": 18.4, "lowest_plasma_frequency_eV": 3.25, "highest_plasma_frequency_eV": 3.65, "resistivity_times_mean_free_path_along_best_axis_1e-16_ohm_m2": 16.3, "resistivity_times_mean_free_path_along_worst_axis_1e-16_ohm_m2": 19.7}, "structure": {"cell": {"a": 4.493, "c": 4.583}, "sites": [["Hf", "2e", 0, 0.5, 0.5], ["Zr", "1a", 0, 0, 0], ["In", "1c", 0.5, 0.5, 0], ["C", "1b", 0, 0, 0.5]], "relaxed_in": "r²SCAN", "starting_structure": "a calculated one from the Alexandria database"}, "ground_state": {"method": "r²SCAN", "program": "dft", "energy_above_hull_meV_per_atom": 94, "magnetic_order": "none"}, "notes_on_the_results": {"notes": ["The plasma frequency is 3.25 eV in the ab plane and 3.65 along c, with a root mean square of 3.39. On their own k-mesh, these sums have 0.46 states per eV and atom at the Fermi level.", "The resistivity times λ is 19.7 × 10⁻¹⁶ Ω m² in the ab plane and 16.3 along c, with a harmonic mean of 18.4."]}, "run_times": {"this_property": ["r²SCAN single point with band energies, 3 runs (5 atoms, 432 k-points): from 14 s (bands at 320 k-points) to 25 s (bands at 210 k-points) on 4 vCPUs (Intel Xeon), summing to 58 s.", "BoltzTraP2, band interpolation and Boltzmann transport, 2 runs (5 atoms, 3 bands): 3 s (90 irreducible k-points) and 3 s (210 irreducible k-points) on 4 vCPUs (AMD EPYC).", "Together these used 4.3 vCPU-minutes."]}}